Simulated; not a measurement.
{"formula": "Sr2NiRh3As4", "space_group": "P-4m2", "property": "electric field gradients and quadrupole couplings", "method": {"name": "r²SCAN", "program": "our DFT code", "known_error": "In our tests on 74 crystals, 83 quadrupole couplings of various elements lay typically 10% from the measured ones, and within 25% four times in five, though small ones can be far off."}, "notes": ["The gradients are for atoms at rest. Vzz is the tensor's principal value of largest size. A coupling is the size of eQVzz/h, for the isotope's tabulated quadrupole moment Q (Stone, IAEA, INDC(NDS)-0833, 2021). A site's number counts its element's sites in the structure's order.", "The gradient at Ni is less sure than the known error says. In our repeats of gradients over 0.3 × 10²¹ V/m² that passed our other checks, our DFT code's and VASP's sizes differed by over a quarter at 17 of 48 sites of Ni and 12 of 44 of Ir, against 4% of all others."], "caution": "Some of these results are doubtful; see the notes after them.", "structure": {"cell": {"a": 4.369, "c": 9.74}, "sites": [["Sr", "2g", 0, 0.5, 0.2524], ["Ni", "1a", 0, 0, 0], ["Rh", "1b", 0.5, 0.5, 0], ["Rh", "2g", 0, 0.5, 0.6178], ["As", "1c", 0.5, 0.5, 0.5], ["As", "1d", 0, 0, 0.5], ["As", "2g", 0, 0.5, 0.8776]], "relaxed_in": "r²SCAN", "starting_structure": "a calculated one from the Alexandria database"}, "values": {"sites": {"Sr": {"Vzz_1e21_V_per_m2": -0.57, "asymmetry": 0.28, "isotope": "87Sr", "quadrupole_coupling_size_MHz": 4.2, "highest_NQR_line_MHz": 0.696}, "Ni": {"Vzz_1e21_V_per_m2": -0.25, "asymmetry": 0.0, "isotope": "61Ni", "quadrupole_coupling_size_MHz": 0.991, "highest_NQR_line_MHz": 0.495}, "Rh1": {"Vzz_1e21_V_per_m2": 2.05, "asymmetry": 0.0}, "Rh2": {"Vzz_1e21_V_per_m2": -3.4, "asymmetry": 0.02}, "As1": {"Vzz_1e21_V_per_m2": -11.5, "asymmetry": 0.0, "Vzz_axis": "along c", "isotope": "75As", "quadrupole_coupling_size_MHz": 86.3, "highest_NQR_line_MHz": 43.2}, "As2": {"Vzz_1e21_V_per_m2": -11.5, "asymmetry": 0.0, "Vzz_axis": "along c", "isotope": "75As", "quadrupole_coupling_size_MHz": 86.6, "highest_NQR_line_MHz": 43.3}, "As3": {"Vzz_1e21_V_per_m2": 0.94, "asymmetry": 0.12, "Vzz_axis": "along c (towards a neighbouring Rh)", "isotope": "75As", "quadrupole_coupling_size_MHz": 7.09, "highest_NQR_line_MHz": 3.55}}}, "ground_state": {"method": "r²SCAN", "program": "our DFT code", "energy_above_hull_meV_per_atom": 69, "magnetic_order": "none"}, "notes_on_the_results": {"notes": ["At As3, a coarser mesh of k-points changes the gradient by 6%.", "By Löwdin's projections, As1's p orbital along the axis of Vzz holds 1.29 electrons, and the two across it 1.08 each on average; As2's p orbital along the axis of Vzz holds 1.29 electrons, and the two across it 1.08 each on average; As3's p orbital along the axis of Vzz holds 1.20 electrons, and the two across it 1.23 each on average. These counts move charge from anions to cations, so they compare only between sites with like neighbours, and to about 0.03 electron. In our tests such counts followed large changes of a gradient, but not always those of about 10%.", "At Sr, Ni, Rh1 and Rh2, a coarser mesh of k-points may change the gradient by up to a quarter, or by 0.04 × 10²¹ V/m² where it is small."]}, "run_times": {"this_property": ["Our DFT code, r²SCAN single point with electric field gradients (10 atoms, 2,028 k-points): 29 s on 16 vCPUs (AMD EPYC).", "Our DFT code, r²SCAN single point with electric field gradients (10 atoms, 1,024 k-points): 62 s on 4 vCPUs (AMD EPYC).", "Our DFT code, r²SCAN single point (10 atoms, 486 k-points): 46 s on 4 vCPUs (AMD EPYC).", "Together these used 15 vCPU-minutes."]}}